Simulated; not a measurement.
{"formula": "KLaPdO3", "space_group": "C2/m", "property": "Bader charges", "method": {"name": "r²SCAN, with Bader's analysis of the density", "program": "our DFT code", "known_error": "In our tests on over 100 crystals, our DFT code's and VASP's mean charges of an element differed by 0.01 e in the median, and by about 0.3 e at most, in perchlorates, where our DFT code's match a calculation with all the electrons."}, "notes": ["Sites are numbered by element in the order of the structure's list, and are given only where an element's atoms differ by 0.05 e or more.", "A Bader charge is not an oxidation state: in a salt it's usually smaller, and in an alloy it also counts how the atoms share the space.", "Our own script averages the atoms' charges, and gives any maximum of the density on a bond between two like atoms of a non-metal or metalloid to those atoms."], "caution": "The crystal's structure or ground state is in some doubt; see the notes after the results.", "values": {"mean_charges_e": {"K": 0.82, "La": 2.09, "Pd": 0.75, "O": -1.22}, "charges_of_unlike_sites_e": {"O1": -1.16, "O2": -1.27, "O3": -1.24}, "mean_basin_volumes_Å3": {"K": 18.8, "La": 18.4, "Pd": 17.4, "O": 13.9}}, "structure": {"cell": {"a": 13.437, "b": 3.987, "c": 7.455, "beta": 105.69}, "sites": [["K", "4i", 0.1415, 0, 0.0654], ["La", "4i", 0.1504, 0, 0.5843], ["Pd", "4i", 0.4935, 0, 0.728], ["O", "4i", 0.0069, 0, 0.3028], ["O", "4i", 0.3338, 0, 0.6375], ["O", "4i", 0.3492, 0, 0.2132]], "relaxed_in": "r²SCAN", "starting_structure": "a measured one from the Crystallography Open Database"}, "ground_state": {"method": "r²SCAN", "program": "our DFT code", "energy_above_hull_meV_per_atom": 0, "magnetic_order": "none"}, "notes_on_the_results": {"notes": ["The remaining notes are on the crystal's structure and ground state.", "In our tests on compounds of Rh, Ir, Pd, Pt or Au with oxygen or a halogen, so narrow a gap in r²SCAN was typically 45 to 65% narrower than HSE06's, which may itself be too wide."]}, "run_times": {"this_property": ["Our DFT code, r²SCAN single point with Bader charges (12 atoms, 225 k-points): 19 s on 4 vCPUs (AMD EPYC)."]}}